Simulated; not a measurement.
{"material": "amorphous SiO₂/largely crystalline HfO₂ with an oxide layer of 50% Ge and 50% Rb, at 3.6×10¹⁴ cations/cm²", "family": "thinner and thicker dipole layers between amorphous silica and largely crystalline hafnia", "design": {"dopant": "Rb", "codopant": "Ge", "share": 50, "cations": 4}, "added_cations_1e14_per_cm2": {"Ge": 1.81, "Rb": 1.81}, "method": "Learned potentials made this structure. NEP89 quenched the two films, and PET-MAD relaxed them, and then, with every mass set to 25 u, melted the middle of the stack at 5000 K, held it at 3200 K for 4.5 ps, cooled it to 1400 K in 9 ps and then to 100 K, and relaxed it. r²SCAN at 500 eV (PAW, Γ point, dipole correction) then relaxed it for up to 12 steps, towards 0.12 eV/Å. Atoms tagged 0 stayed where the potentials put them, and those tagged 2 moved as one body. The undoped stacks' and crystalline oxides' values were calculated beforehand in the DFT code, with the same PAW files. A threshold shift is the vacuum step of a blank, which is the same stack with a layer of HfO₂, less this stack's. The blank's layer has as many cations as this one. What HSE06 adds to the blank is taken from a blank with eight. No cell was tested for whether bonds still join the silica to the hafnia.", "check_against_measurements": "At this dose the method failed its check. With La, Al and Y, mean shifts from the blank were 0.165 V off, where predicting no shift gives 0.166, though the three came out in the measured order. From the stack with no layer, which wasn't the check's zero, they were 0.05 V off. The measured values were interpolated or scaled from other doses, and the other elements and quantities are unchecked at this one. No measured shift was compared for Ge. No measured shift was compared for Rb.", "limits": "There is no silicon channel, gate metal or fixed charge, and the layer was put at the interface by hand. The potentials have no explicit long-range electrostatics. PET-MAD's energies favour large dipoles more than r²SCAN's do, so it probably exaggerates differences between layers. The slab's free faces can set its gap. The melt's height is fixed by an assumed volume for each oxide, which the added thickness mostly repeats.", "note": "This is one small glass. Its step scatters from glass to glass by 0.6 to 1.2 V, depending on the layer, so only the mean of many is a prediction. A state's shares are as the DFT code divides it among the atoms, and another division would give other shares.", "zero_of_the_shifts": "The blank only adds HfO₂ to HfO₂, which should shift nothing, yet its vacuum step lies 0.21 ± 0.05 V from that of the stack with no layer, for an unknown cause. So the zero of these shifts is unsure by about that much, and those from the blank were mostly more negative than the measured ones.", "threshold_shift_of_all_cells_V": {"mean": -0.811, "standard_error": 0.086, "cells": 125, "mean_from_the_stack_with_no_layer": -0.596}, "r2SCAN": {"vacuum_step_hafnia_less_silica_eV": -0.942, "slab_gap_eV": 3.152, "highest_filled_state_shares": {"Si": 0.05, "O": 0.94, "Hf": 0.0, "Rb": 0.01, "Ge": 0.0}, "lowest_empty_state_shares": {"Si": 0.08, "O": 0.56, "Hf": 0.16, "Rb": 0.01, "Ge": 0.18}, "threshold_shift_V": -0.29, "largest_force_left_eV_per_angstrom": 0.103, "dopants": {"Ge": {"effective_coordination_number": 3.92, "oxygen_bond_angstrom": 1.776, "share_of_its_oxygens_on_Si": 0.62, "share_of_its_oxygens_on_Hf": 0.38}, "Rb": {"effective_coordination_number": 6.22, "oxygen_bond_angstrom": 2.929, "share_of_its_oxygens_on_Si": 0.91, "share_of_its_oxygens_on_Hf": 0.18}}, "Si_O_Si_bridges": 42, "oxygens_on_one_Si": 11, "O_O_bonds": 0}, "structure_from_the_learned_potentials": {"cell_angstrom": [10.5, 10.5, 28.0], "elements": "Si Si O O Si O Si O Si Si O O O O O O Si O O Si O O Si O O O O O Si O O O O Si O O Si Si O O Si O Si Si O O Si Si O O O O O O Si O O O O O O O Si O O Si O Si Si O O Si O O O Hf Hf O Hf Hf O Hf Hf O O O O O O Hf O O O O O O O O O Hf Hf O O O Hf Hf O O O Hf O O O O Hf O Hf O O Hf Hf O Hf Hf Hf Hf O O O O O Hf O Hf O O O O O Hf O O O Hf O O O Rb Rb Ge O O Ge", "tags": "101011110001111000100001101100000001100111100011101010011100011000010001112212221112122122111221222121121112122221211122121121211122221121211122111111111", "positions_angstrom": [[10.491, 3.525, 12.277], [3.743, 7.962, 6.212], [9.42, 7.411, 13.409], [6.683, 7.696, 8.107], [8.942, 5.852, 13.316], [1.203, 7.558, 9.664], [2.457, 9.992, 13.906], [2.687, 5.613, 9.214], [7.82, 4.75, 7.264], [2.595, 2.684, 7.541], [5.491, 1.182, 6.378], [1.508, 3.242, 12.785], [2.122, 5.715, 15.299], [1.714, 9.679, 12.441], [2.925, 1.082, 13.723], [7.615, 5.301, 8.783], [2.109, 6.927, 8.521], [10.08, 1.79, 8.377], [6.182, 6.848, 10.483], [6.416, 6.373, 8.991], [4.412, 10.348, 8.34], [3.906, 3.559, 7.86], [4.159, 0.345, 6.804], [7.354, 8.501, 12.215], [5.18, 7.198, 12.809], [9.396, 4.462, 7.101], [3.614, 3.729, 14.182], [5.032, 0.375, 11.029], [6.806, 7.455, 6.495], [1.114, 6.364, 7.389], [6.284, 1.548, 8.874], [2.072, 2.208, 8.977], [2.573, 7.153, 5.359], [4.028, 4.717, 8.981], [5.128, 5.672, 8.328], [10.442, 3.4, 10.603], [10.258, 8.286, 9.57], [6.64, 1.864, 7.309], [7.368, 5.939, 6.239], [8.656, 5.085, 14.731], [0.53, 10.261, 11.513], [10.119, 5.104, 12.485], [8.961, 8.438, 12.224], [9.496, 8.738, 6.567], [3.752, 9.564, 5.911], [1.523, 3.654, 6.868], [2.383, 2.6, 14.02], [0.572, 2.154, 9.685], [4.425, 4.154, 10.4], [0.493, 5.216, 5.172], [7.509, 5.869, 12.523], [6.892, 3.44, 7.032], [9.452, 2.776, 13.344], [9.544, 8.254, 8.128], [1.056, 6.641, 5.797], [9.341, 7.736, 10.776], [0.232, 9.759, 9.986], [0.786, 1.273, 11.066], [3.296, 7.754, 7.776], [2.926, 1.389, 6.65], [8.011, 1.134, 6.911], [9.652, 9.892, 12.326], [3.55, 4.974, 15.278], [10.473, 7.84, 5.614], [5.292, 7.533, 5.879], [9.605, 1.288, 6.883], [10.063, 10.273, 6.502], [5.194, 0.579, 9.539], [0.107, 3.94, 6.164], [7.954, 8.522, 6.024], [10.096, 2.412, 5.775], [6.552, 7.096, 12.009], [2.982, 0.565, 17.067], [8.123, 0.213, 17.502], [1.885, 4.074, 21.012], [8.604, 0.573, 22.393], [7.123, 2.18, 17.303], [4.603, 7.578, 20.818], [3.358, 0.575, 22.403], [6.019, 2.324, 21.293], [3.616, 4.331, 16.782], [1.704, 9.404, 17.168], [1.744, 2.211, 17.292], [9.855, 4.077, 20.807], [0.524, 2.273, 19.157], [9.854, 0.576, 20.811], [4.654, 2.328, 22.769], [5.701, 9.388, 19.047], [4.604, 0.578, 20.815], [0.771, 5.825, 21.293], [7.242, 2.398, 15.182], [8.583, 5.593, 18.506], [8.461, 2.41, 18.894], [9.853, 7.576, 20.808], [1.884, 7.577, 21.013], [5.751, 2.317, 19.096], [9.902, 2.327, 22.767], [7.462, 9.326, 22.817], [7.461, 5.821, 22.822], [6.625, 9.316, 17.11], [6.019, 9.325, 21.295], [9.087, 3.175, 16.674], [6.248, 4.124, 17.277], [2.211, 2.325, 22.828], [9.734, 7.444, 18.673], [9.652, 0.691, 18.724], [3.274, 5.834, 18.833], [2.212, 9.326, 22.828], [0.14, 9.308, 19.063], [3.356, 7.575, 22.405], [7.133, 0.575, 21.002], [4.604, 4.082, 20.818], [1.884, 0.575, 21.015], [3.07, 9.439, 18.949], [0.771, 2.324, 21.297], [3.252, 2.482, 18.71], [6.886, 6.021, 17.564], [0.933, 4.136, 17.428], [9.903, 9.321, 22.768], [8.608, 7.571, 22.394], [9.827, 3.982, 18.624], [7.46, 2.322, 22.816], [4.318, 0.644, 18.638], [4.157, 7.717, 18.75], [0.77, 9.324, 21.296], [1.841, 5.974, 17.322], [7.134, 4.075, 21.003], [0.456, 7.521, 17.133], [5.833, 5.803, 19.208], [0.439, 0.638, 17.229], [7.13, 7.573, 21.009], [3.356, 4.075, 22.404], [9.902, 5.822, 22.764], [8.607, 4.072, 22.392], [0.507, 5.869, 19.177], [8.054, 7.899, 17.628], [4.653, 5.826, 22.779], [5.665, 0.672, 17.07], [2.21, 5.826, 22.824], [4.543, 4.078, 18.631], [3.679, 8.939, 14.042], [5.551, 7.502, 17.324], [4.655, 9.327, 22.774], [6.016, 5.822, 21.3], [1.531, 9.688, 15.18], [1.531, 2.565, 15.355], [2.95, 7.754, 17.087], [2.59, 5.95, 12.035], [5.718, 2.807, 12.385], [4.931, 7.806, 14.452], [4.725, 6.12, 15.087], [6.215, 8.698, 15.203], [8.71, 3.289, 14.931]]}, "structure_after_r2SCAN": {"cell_angstrom": [10.5, 10.5, 28.0], "elements": "Si Si O O Si O Si O Si Si O O O O O O Si O O Si O O Si O O O O O Si O O O O Si O O Si Si O O Si O Si Si O O Si Si O O O O O O Si O O O O O O O Si O O Si O Si Si O O Si O O O Hf Hf O Hf Hf O Hf Hf O O O O O O Hf O O O O O O O O O Hf Hf O O O Hf Hf O O O Hf O O O O Hf O Hf O O Hf Hf O Hf Hf Hf Hf O O O O O Hf O Hf O O O O O Hf O O O Hf O O O Rb Rb Ge O O Ge", "tags": "101011110001111000100001101100000001100111100011101010011100011000010001112212221112122122111221222121121112122221211122121121211122221121211122111111111", "positions_angstrom": [[10.462, 3.817, 11.998], [3.743, 7.962, 6.212], [9.419, 7.662, 13.332], [6.683, 7.696, 8.107], [8.975, 6.11, 13.164], [1.219, 7.605, 9.648], [2.487, 10.357, 13.675], [2.68, 5.607, 9.198], [7.82, 4.75, 7.264], [2.595, 2.684, 7.541], [5.491, 1.182, 6.378], [1.515, 3.583, 12.406], [2.194, 6.138, 14.941], [1.813, 9.896, 12.225], [2.935, 1.447, 13.422], [7.615, 5.301, 8.783], [2.109, 6.927, 8.521], [10.08, 1.79, 8.377], [6.146, 6.901, 10.46], [6.416, 6.373, 8.991], [4.412, 10.348, 8.34], [3.906, 3.559, 7.86], [4.159, 0.345, 6.804], [7.334, 8.713, 12.07], [5.119, 7.47, 12.716], [9.396, 4.462, 7.101], [3.595, 4.098, 13.821], [5.045, 0.326, 11.025], [6.806, 7.455, 6.495], [1.114, 6.364, 7.389], [6.284, 1.548, 8.874], [2.072, 2.208, 8.977], [2.573, 7.153, 5.359], [4.028, 4.717, 8.981], [5.128, 5.672, 8.328], [10.404, 3.612, 10.347], [10.302, 8.381, 9.539], [6.64, 1.864, 7.309], [7.368, 5.939, 6.239], [8.842, 5.338, 14.575], [0.54, 10.424, 11.397], [10.075, 5.393, 12.206], [8.94, 8.657, 12.137], [9.496, 8.738, 6.567], [3.752, 9.564, 5.911], [1.523, 3.654, 6.868], [2.362, 2.966, 13.663], [0.55, 2.277, 9.618], [4.445, 4.164, 10.388], [0.493, 5.216, 5.172], [7.474, 6.118, 12.523], [6.892, 3.44, 7.032], [9.438, 3.045, 13.055], [9.544, 8.254, 8.128], [1.056, 6.641, 5.797], [9.348, 7.904, 10.733], [0.312, 9.865, 9.881], [0.637, 1.466, 11.027], [3.296, 7.754, 7.776], [2.926, 1.389, 6.65], [8.011, 1.134, 6.911], [9.672, 10.081, 12.219], [3.543, 5.255, 15.002], [10.473, 7.84, 5.614], [5.292, 7.533, 5.879], [9.605, 1.288, 6.883], [10.063, 10.273, 6.502], [5.209, 0.558, 9.539], [0.107, 3.94, 6.164], [7.954, 8.522, 6.024], [10.096, 2.412, 5.775], [6.514, 7.309, 11.95], [2.792, 1.129, 16.677], [7.919, 0.749, 17.125], [1.614, 4.64, 20.577], [8.333, 1.138, 21.959], [6.917, 2.703, 16.938], [4.332, 8.144, 20.383], [3.086, 1.141, 21.968], [5.747, 2.89, 20.858], [3.452, 4.379, 16.372], [1.469, 10.002, 16.833], [1.603, 2.827, 16.905], [9.584, 4.643, 20.372], [0.312, 2.869, 18.73], [9.583, 1.142, 20.376], [4.382, 2.894, 22.335], [5.451, 9.93, 18.636], [4.332, 1.144, 20.38], [0.5, 6.391, 20.858], [7.136, 2.878, 14.835], [8.368, 6.105, 17.804], [8.208, 2.981, 18.558], [9.581, 8.142, 20.373], [1.613, 8.143, 20.578], [5.521, 2.835, 18.686], [9.631, 2.893, 22.333], [7.191, 9.892, 22.382], [7.19, 6.386, 22.387], [6.432, 9.891, 16.729], [5.747, 9.891, 20.86], [9.039, 3.36, 16.38], [6.058, 4.642, 16.918], [1.94, 2.891, 22.394], [9.465, 7.987, 18.242], [9.457, 1.297, 18.277], [3.039, 6.306, 18.231], [1.941, 9.891, 22.393], [-0.098, 9.866, 18.623], [3.085, 8.141, 21.97], [6.862, 1.14, 20.567], [4.332, 4.648, 20.383], [1.612, 1.141, 20.58], [2.827, 9.984, 18.557], [0.5, 2.89, 20.862], [3.014, 2.988, 18.438], [6.567, 6.594, 17.066], [0.695, 4.716, 16.946], [9.632, 9.887, 22.333], [8.336, 8.137, 21.959], [9.596, 4.537, 18.191], [7.189, 2.888, 22.382], [4.091, 1.178, 18.234], [3.896, 8.243, 18.317], [0.499, 9.89, 20.861], [1.536, 6.58, 16.825], [6.863, 4.641, 20.568], [0.141, 8.08, 16.667], [5.56, 6.426, 18.739], [0.281, 1.221, 16.822], [6.859, 8.139, 20.575], [3.085, 4.64, 21.969], [9.631, 6.388, 22.33], [8.335, 4.638, 21.958], [0.237, 6.425, 18.746], [7.706, 8.455, 17.42], [4.382, 6.392, 22.344], [5.459, 1.214, 16.651], [1.939, 6.391, 22.389], [4.327, 4.56, 18.23], [3.727, 9.357, 14.014], [5.211, 8.148, 16.823], [4.384, 9.893, 22.339], [5.745, 6.388, 20.866], [1.417, 10.159, 14.835], [1.409, 3.005, 14.927], [2.644, 8.312, 16.712], [2.64, 6.25, 11.913], [5.752, 2.768, 12.291], [4.934, 8.141, 14.345], [4.79, 6.391, 15.027], [6.354, 9.014, 14.851], [8.729, 3.553, 14.64]]}, "run_times": ["melt and quench of 2 cells with the learned potential PET-MAD, 64 runs (153 atoms): 1,929 to 5,661 s each on 4 vCPUs (AMD EPYC, Intel Xeon).", "r²SCAN relaxation, 128 runs (153 atoms): 96 to 841 s each on 16 vCPUs (AMD EPYC, Intel Xeon).", "HSE06 single point, 4 runs (153 atoms): 446 to 728 s each on 16 vCPUs (AMD EPYC, Intel Xeon)."]}